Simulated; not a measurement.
{"formula": "La2Rh3PdGa4", "space_group": "P-4m2", "property": "Bader charges", "method": {"name": "r²SCAN, with Bader's analysis of the density", "program": "our DFT code", "known_error": "In our tests on over 100 crystals, our DFT code's and VASP's mean charges of an element differed by 0.01 e in the median, and by about 0.3 e at most, in perchlorates, where our DFT code's match a calculation with all the electrons."}, "notes": ["Sites are numbered by element in the order of the structure's list, and are given only where an element's atoms differ by 0.05 e or more.", "A Bader charge is not an oxidation state: in a salt it's usually smaller, and in an alloy it also counts how the atoms share the space.", "Our own script averages the atoms' charges, and gives any maximum of the density on a bond between two like atoms of a non-metal or metalloid to those atoms.", "Electrons between the atoms, as in an electride, count as an atom's unless the density has a maximum there."], "structure": {"cell": {"a": 4.293, "c": 10.281}, "sites": [["La", "2g", 0, 0.5, 0.2502], ["Rh", "1a", 0, 0, 0], ["Rh", "2g", 0, 0.5, 0.6291], ["Pd", "1b", 0.5, 0.5, 0], ["Ga", "1c", 0.5, 0.5, 0.5], ["Ga", "1d", 0, 0, 0.5], ["Ga", "2g", 0, 0.5, 0.8732]], "relaxed_in": "r²SCAN", "starting_structure": "a calculated one from the Alexandria database"}, "values": {"mean_charges_e": {"La": 1.6, "Rh": -1.06, "Pd": -0.74, "Ga": 0.18}, "charges_of_unlike_sites_e": {"Rh1": -0.8, "Rh2": -1.2, "Ga1": 0.21, "Ga2": 0.22, "Ga3": 0.15}, "mean_basin_volumes_Å3": {"La": 21.4, "Rh": 21.9, "Pd": 20.0, "Ga": 15.3}}, "ground_state": {"method": "r²SCAN", "program": "our DFT code", "energy_above_hull_meV_per_atom": 29, "magnetic_order": "none"}, "run_times": {"this_property": ["Our DFT code, r²SCAN single point with Bader charges (10 atoms, 486 k-points): 57 s on 4 vCPUs (AMD EPYC)."]}}